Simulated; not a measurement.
{"formula": "ScZrMnNi3", "space_group": "R3m", "property": "plasma frequency and Fermi velocity", "method": {"name": "r²SCAN", "program": "The DFT code and BoltzTraP2 26.3.1", "known_error": "In our tests on 28 metals, its plasma frequencies missed the measured ones by 13% in the median and were mostly too high, most of all in the magnets Fe and FeSn, at 1.7 and 2.6 times the measured."}, "notes": ["BoltzTraP2 interpolated the bands from 264 irreducible k-points. The sums over the Fermi surface are at 300 K, without spin–orbit coupling. The plasma frequency is Drude's, unscreened. All electrons are taken to have one mean free path λ, which isn't calculated. Correlations that make electrons heavier are left out.", "These are the figures of the magnetic order that is given, and can change much with that order.", "The remaining notes are on the crystal's structure and ground state.", "r²SCAN can give a metal moments that are too large, or that the real one lacks, and can choose the wrong order."], "structure": {"cell": {"a": 4.979, "c": 11.944}, "sites": [["Sc", "3a", 0, 0, 0], ["Zr", "3a", 0, 0, 0.251], ["Mn", "3a", 0, 0, 0.6263], ["Ni", "9b", 0.1669, 0.8331, 0.4591]], "relaxed_in": "r²SCAN", "starting_structure": "a calculated one from the Materials Project"}, "values": {"plasma_frequency_eV": 3.56, "rms_fermi_velocity_1e5_m_per_s": 2.97, "resistivity_times_mean_free_path_1e-16_ohm_m2": 12.5, "lowest_plasma_frequency_eV": 3.35, "highest_plasma_frequency_eV": 3.66, "resistivity_times_mean_free_path_along_best_axis_1e-16_ohm_m2": 11.9, "resistivity_times_mean_free_path_along_worst_axis_1e-16_ohm_m2": 14.2, "spin_polarisation_of_current_percent": 17}, "ground_state": {"method": "r²SCAN", "program": "dft", "energy_above_hull_meV_per_atom": 17, "magnetic_order": "ferromagnetic"}, "notes_on_the_results": {"notes": ["The plasma frequency is 3.66 eV in the ab plane and 3.35 along c, with a root mean square of 3.56.", "The resistivity times λ is 11.9 × 10⁻¹⁶ Ω m² in the ab plane and 14.2 along c, with a harmonic mean of 12.5.", "The mean plasma frequency is 2.73 eV for the majority spin and 2.29 eV for the minority spin, which add in squares. In these sums the two spins have 0.40 and 0.38 states per eV and atom, with root-mean-square velocities of 3.18 and 2.74 × 10⁵ m/s. With one relaxation time, the current's spin polarisation is 17%, in favour of the majority spin."]}, "run_times": {"this_property": ["r²SCAN single point with band energies, 3 runs (6 atoms, 10×10×10 k-mesh, spin-polarised): from 14 s (bands at 111 k-points) to 24 s (bands at 320 k-points) on 16 vCPUs (AMD EPYC), summing to 54 s.", "BoltzTraP2, band interpolation and Boltzmann transport, 2 runs (6 atoms, 11 bands): 5 s (111 irreducible k-points) and 6 s (264 irreducible k-points) on 4 vCPUs (AMD EPYC).", "Together these used 15 vCPU-minutes."]}}